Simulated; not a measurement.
{"material": "amorphous LaYO₃ on monolayer WS₂", "family": "amorphous insulators on monolayer channels", "design": {"channel": "WS2", "host": "Y", "guest": "La", "share": 0.5, "nitrogen": 0}, "what": "one cell of amorphous LaYO₃", "formula": "La19Y19O57", "method": "Quenched from the melt with the learned potential PET-MAD, which also gave the vibrations, and relaxed with its cell in r²SCAN (our DFT code). The gap with vibrations is from one snapshot, so its difference from the gap at rest is noisy. A gap is at Γ. It passes over one filled level for every 20 anions, and up to as many empty ones that are spread over fewer than ten atoms. The optical permittivity is from r²SCAN in VASP.", "check_against_measurements": {"summary": "This method failed its check, against 20 barriers for holes by photoemission on MoS₂ and WS₂ of one or more layers. A change of insulator was 1.31 eV off (root mean square), where 0.5 was allowed and predicting no change gives 1.28. The values were 1.0 eV off, and the worst, one each of TiO₂ and ZnO, 2.5 eV. Three changes of channel on silica were 0.95 eV off, against 0.57. Six conduction edges by internal photoemission were from 0.4 eV too low to 1.4 eV too high. These figures are from before hydrogen was tethered to the anions in the melt. The channel's gap, which the barrier for electrons subtracts, is unchecked, as are the density, the permittivity and the bonds.", "properties": {}}, "caveats": ["By our own rule, a cell is partly crystallised if its cations' strongest Bragg peak is over half a perfect crystal's. Glassy ones have 0.15 to 0.4 of it, and some lie between.", "The hybrid's gaps of these glasses can miss those of real films by about 2 eV either way. Silica's is 9.9 eV against a measured 8.9 (Afanas'ev and Stesmans, 2000)."], "quench_ps": 13.8, "partly_crystallised": false, "density_g_cm3": 5.39, "optical_permittivity_zz": 3.903, "gap_ev": {"r2scan": 3.64, "hse06": 4.641, "dielectric_dependent_pbe0": 5.429, "dielectric_dependent_pbe0_with_vibrations": 5.196}, "cations": {"La": {"anions_around": 6.211, "median_bond_angstrom": 2.447}, "Y": {"anions_around": 6.105, "median_bond_angstrom": 2.278}}, "largest_force_left_ev_angstrom": 0.039, "structure_from_learned_potential": {"lattice_angstrom": [[11.836, 0.0, 0.0], [0.0, 11.836, 0.0], [0.0, 0.0, 11.836]], "sites_fractional": [["O", 0.5782, 0.4989, 0.7879], ["Y", 0.5648, 0.042, 0.0559], ["Y", 0.9202, 0.0123, 0.6577], ["O", 0.4259, 0.0382, 0.6225], ["La", 0.0676, 0.043, 0.373], ["La", 0.2502, 0.1856, 0.5828], ["O", 0.6513, 0.4421, 0.4919], ["O", 0.56, 0.7149, 0.5524], ["O", 0.3208, 0.3655, 0.8931], ["O", 0.3816, 0.309, 0.2668], ["La", 0.7602, 0.2435, 0.8572], ["O", 0.3034, 0.7337, 0.5017], ["Y", 0.3723, 0.3193, 0.0731], ["O", 0.0464, 0.0301, 0.9851], ["Y", 0.8082, 0.734, 0.1365], ["La", 0.1424, 0.3044, 0.2466], ["La", 0.251, 0.553, 0.9011], ["O", 0.602, 0.2379, 0.7498], ["La", 0.7279, 0.5266, 0.65], ["O", 0.0179, 0.4462, 0.1909], ["Y", 0.4404, 0.8666, 0.5418], ["La", 0.0513, 0.8277, 0.9261], ["O", 0.9561, 0.6532, 0.0498], ["O", 0.3139, 0.7089, 0.2026], ["O", 0.5269, 0.9393, 0.8956], ["O", 0.6171, 0.9393, 0.4863], ["O", 0.2784, 0.1511, 0.7783], ["O", 0.6597, 0.0112, 0.2192], ["Y", 0.4995, 0.3507, 0.4129], ["O", 0.4482, 0.5283, 0.3764], ["La", 0.1331, 0.2424, 0.866], ["O", 0.8702, 0.9049, 0.5112], ["O", 0.2062, 0.9625, 0.2373], ["O", 0.0653, 0.1069, 0.5687], ["O", 0.9126, 0.185, 0.7529], ["O", 0.7726, 0.4231, 0.9554], ["O", 0.5162, 0.4421, 0.0822], ["O", 0.7365, 0.8075, 0.3355], ["Y", 0.0504, 0.4917, 0.7107], ["Y", 0.7233, 0.813, 0.5834], ["La", 0.4427, 0.3588, 0.747], ["La", 0.8918, 0.0486, 0.1014], ["O", 0.8173, 0.1351, 0.5115], ["O", 0.3463, 0.5454, 0.7101], ["O", 0.8216, 0.656, 0.5181], ["Y", 0.201, 0.0545, 0.0801], ["O", 0.2351, 0.1548, 0.3872], ["La", 0.9674, 0.5141, 0.4065], ["Y", 0.9333, 0.475, 0.0267], ["O", 0.8625, 0.873, 0.0174], ["O", 0.033, 0.3346, 0.4205], ["O", 0.0229, 0.8861, 0.7438], ["O", 0.1982, 0.2385, 0.0594], ["O", 0.6974, 0.6974, 0.0019], ["O", 0.3815, 0.348, 0.5551], ["Y", 0.5598, 0.8533, 0.2763], ["La", 0.1506, 0.7731, 0.6345], ["O", 0.5397, 0.1726, 0.4216], ["O", 0.4699, 0.9074, 0.1326], ["O", 0.2675, 0.9356, 0.9515], ["La", 0.4847, 0.6824, 0.7501], ["O", 0.9149, 0.9377, 0.2742], ["O", 0.4154, 0.138, 0.0932], ["O", 0.0985, 0.8642, 0.4551], ["Y", 0.6175, 0.5371, 0.9686], ["La", 0.7131, 0.8615, 0.879], ["Y", 0.2418, 0.8104, 0.3404], ["O", 0.1956, 0.7148, 0.0015], ["Y", 0.4256, 0.5592, 0.1989], ["O", 0.0355, 0.1469, 0.2064], ["O", 0.7428, 0.9615, 0.708], ["O", 0.1249, 0.3251, 0.6771], ["Y", 0.3714, 0.9903, 0.8028], ["O", 0.896, 0.4331, 0.6313], ["La", 0.1297, 0.6153, 0.1585], ["O", 0.6927, 0.7169, 0.7453], ["Y", 0.3627, 0.7985, 0.0356], ["O", 0.4046, 0.9059, 0.3699], ["O", 0.1082, 0.5743, 0.5549], ["O", 0.4358, 0.6518, 0.9412], ["O", 0.3456, 0.8287, 0.7132], ["Y", 0.7635, 0.0016, 0.3779], ["La", 0.4001, 0.1012, 0.2988], ["Y", 0.928, 0.7821, 0.388], ["La", 0.3011, 0.5395, 0.5168], ["O", 0.0816, 0.6726, 0.3333], ["La", 0.6157, 0.1115, 0.5945], ["O", 0.8425, 0.6122, 0.2808], ["O", 0.0576, 0.4321, 0.8983], ["O", 0.574, 0.6753, 0.2182], ["O", 0.1096, 0.6531, 0.7877], ["La", 0.6616, 0.6113, 0.3803], ["O", 0.2691, 0.4804, 0.1155], ["Y", 0.9537, 0.2597, 0.575], ["O", 0.7314, 0.1031, 0.983]]}, "structure_after_r2scan": {"lattice_angstrom": [[11.029, -0.385, 0.382], [-0.385, 12.036, 0.624], [0.382, 0.624, 12.222]], "sites_fractional": [["O", 0.529, 0.5064, 0.7741], ["Y", 0.587, 0.0551, 0.0197], ["Y", 0.9371, 0.0155, 0.6428], ["O", 0.4256, 0.0307, 0.633], ["La", 0.1138, 0.0441, 0.3642], ["La", 0.2829, 0.1705, 0.5784], ["O", 0.693, 0.4733, 0.4845], ["O", 0.5453, 0.7343, 0.5667], ["O", 0.2855, 0.3183, 0.9397], ["O", 0.462, 0.3309, 0.2694], ["La", 0.8021, 0.2765, 0.8359], ["O", 0.3022, 0.7208, 0.5193], ["Y", 0.3659, 0.3117, 0.1124], ["O", 0.0784, 0.0813, 0.021], ["Y", 0.7992, 0.7334, 0.1369], ["La", 0.0541, 0.3085, 0.218], ["La", 0.1975, 0.4838, 0.9496], ["O", 0.612, 0.2565, 0.7599], ["La", 0.725, 0.5335, 0.6718], ["O", 0.0032, 0.4623, 0.0882], ["Y", 0.4351, 0.8924, 0.5222], ["La", 0.101, 0.7965, 0.8959], ["O", 0.974, 0.7003, 0.0401], ["O", 0.3122, 0.6863, 0.201], ["O", 0.5445, 0.9874, 0.8622], ["O", 0.6216, 0.9658, 0.5129], ["O", 0.2884, 0.1446, 0.7783], ["O", 0.6584, 0.0488, 0.2292], ["Y", 0.5484, 0.3596, 0.4299], ["O", 0.4467, 0.5218, 0.3919], ["La", 0.1089, 0.1958, 0.8634], ["O", 0.8859, 0.9411, 0.4815], ["O", 0.2015, 0.9337, 0.235], ["O", 0.0845, 0.1228, 0.536], ["O", 0.9486, 0.1675, 0.7425], ["O", 0.7598, 0.4643, 0.8686], ["O", 0.4744, 0.4748, 0.0546], ["O", 0.7181, 0.8272, 0.3603], ["Y", 0.0603, 0.4676, 0.7176], ["Y", 0.7271, 0.8259, 0.5783], ["La", 0.4246, 0.3335, 0.7728], ["La", 0.8799, 0.0381, 0.1152], ["O", 0.8197, 0.1503, 0.5431], ["O", 0.2755, 0.5148, 0.7334], ["O", 0.8333, 0.6814, 0.5266], ["Y", 0.2583, 0.0368, 0.0925], ["O", 0.3148, 0.0699, 0.4297], ["La", 0.9276, 0.531, 0.4392], ["Y", 0.9042, 0.5483, 0.9555], ["O", 0.7151, 0.8959, 0.0596], ["O", 0.0159, 0.3673, 0.3891], ["O", 0.026, 0.8821, 0.7343], ["O", 0.2158, 0.1875, 0.2039], ["O", 0.7485, 0.6565, 0.9869], ["O", 0.4161, 0.3383, 0.5731], ["Y", 0.585, 0.8714, 0.2321], ["La", 0.1186, 0.757, 0.6143], ["O", 0.6011, 0.1887, 0.4252], ["O", 0.4532, 0.9241, 0.1086], ["O", 0.2627, 0.9109, 0.9625], ["La", 0.4248, 0.6733, 0.7295], ["O", 0.9207, 0.8679, 0.1976], ["O", 0.441, 0.1524, 0.0833], ["O", 0.1097, 0.8596, 0.4489], ["Y", 0.6002, 0.5579, 0.9305], ["La", 0.6909, 0.8364, 0.8708], ["Y", 0.2542, 0.7893, 0.34], ["O", 0.2266, 0.668, 0.9874], ["Y", 0.4263, 0.5398, 0.2139], ["O", 0.9316, 0.1312, 0.2742], ["O", 0.7519, 0.9486, 0.7062], ["O", 0.1518, 0.3391, 0.6243], ["Y", 0.3634, 0.978, 0.8025], ["O", 0.8899, 0.4086, 0.6476], ["La", 0.1028, 0.6174, 0.1683], ["O", 0.695, 0.7045, 0.7436], ["Y", 0.3783, 0.7793, 0.0365], ["O", 0.4359, 0.8867, 0.3496], ["O", 0.0869, 0.5733, 0.5626], ["O", 0.4999, 0.7192, 0.9074], ["O", 0.2917, 0.8204, 0.7362], ["Y", 0.7629, 0.067, 0.3943], ["La", 0.4712, 0.1229, 0.2972], ["Y", 0.9242, 0.8011, 0.3671], ["La", 0.283, 0.5061, 0.5306], ["O", 0.0785, 0.6723, 0.34], ["La", 0.63, 0.1022, 0.6439], ["O", 0.8374, 0.6347, 0.2927], ["O", 0.0199, 0.3694, 0.8804], ["O", 0.5847, 0.6812, 0.2087], ["O", 0.041, 0.6148, 0.822], ["La", 0.6337, 0.6461, 0.3999], ["O", 0.2363, 0.4466, 0.1597], ["Y", 0.9767, 0.2701, 0.5588], ["O", 0.767, 0.1465, 0.9842]]}, "run_times": ["r²SCAN and HSE06 on the channel in our DFT code, 2 runs (3 to 12 atoms): 22 to 28 s each on 16 vCPUs (AMD EPYC, Intel Xeon).", "melt, quench and vibrations of the glass with PET-MAD, 6 runs (95 atoms): 1,310 to 1,797 s each on 4 vCPUs (AMD EPYC).", "r²SCAN relaxation of the glass in our DFT code, 6 runs (95 atoms): 314 to 618 s each on 16 vCPUs (AMD EPYC, Intel Xeon).", "levels of the glass in our DFT code, once with HSE06 and twice with dielectric-dependent PBE0, 6 runs (95 atoms): 247 to 301 s each on 16 vCPUs (AMD EPYC).", "melt and quench of the film with PET-MAD, 16 runs (117 atoms): 1,186 to 2,096 s each on 4 vCPUs (AMD EPYC).", "relaxation of the sheet on the film with PET-MAD and D3, 16 runs (153 atoms): 379 to 645 s each on 4 vCPUs (AMD EPYC).", "r²SCAN+rVV10 relaxation of the stack in our DFT code, 16 runs (153 atoms): 76 to 275 s each on 16 vCPUs (AMD EPYC, Intel Xeon)."]}